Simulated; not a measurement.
{"formula": "Rb3PuF7", "space_group": "Cm", "property": "electric field gradients and quadrupole couplings", "method": {"name": "r²SCAN+U (U = 1 eV on Pu)", "program": "dft", "known_error": "In our tests on 74 crystals, none a known magnet or with a U, 83 quadrupole couplings lay typically 10% from the measured ones, but small ones can be far off, and in four salts with nearly degenerate d orbitals Fe's Mössbauer splittings were mostly 1.6 to 3 times too large."}, "notes": ["The gradients are for atoms at rest. Vzz is the tensor's principal value of largest size. A coupling is the size of eQVzz/h, for the isotope's tabulated quadrupole moment Q (Stone, IAEA, INDC(NDS)-0833, 2021). A site's number counts its element's sites in the structure's order.", "Spin–orbit coupling is left out, which can move the gradients at and beside Pu. In our tests it moved some heavy elements' by next to nothing, and Bi's in Bi₂Se₃ by over half.", "The gradients are those of the magnetic state, whose order, uneven filling of the orbitals or slight distortion can give a site a gradient or an asymmetry that the structure's symmetry forbids. Where it makes a site's atoms differ, the largest is given. An NQR line leaves out the hyperfine field of that order, which would split it.", "The remaining notes are on the crystal's structure and ground state.", "With spin–orbit coupling a gap in r²SCAN+U is usually too narrow, so it needn't be nearer the real one than the gap without.", "r²SCAN+U can choose the wrong magnetic order, or give one to a crystal that really has none."], "caution": "The crystal's structure or ground state is in some doubt; see the notes after the results.", "structure": {"cell": {"a": 9.001, "b": 8.609, "c": 7.395, "beta": 125.09}, "sites": [["Rb", "2a", 0, 0, 0], ["Rb", "4b", 0.0018, 0.265, 0.5155], ["Pu", "2a", 0.4575, 0, 0.9824], ["F", "2a", 0.1517, 0, 0.7632], ["F", "2a", 0.3699, 0, 0.2093], ["F", "2a", 0.6309, 0, 0.8573], ["F", "4b", 0.1233, 0.3143, 0.2246], ["F", "4b", 0.3748, 0.214, 0.7781]], "relaxed_in": "r²SCAN+U (U = 1 eV on Pu)", "starting_structure": "a calculated one from the Alexandria database"}, "values": {"sites": {"Rb1": {"Vzz_1e21_V_per_m2": 6.6, "asymmetry": 0.09, "Vzz_axis": "at 80° to its shortest bond (to F)", "isotope": "87Rb", "quadrupole_coupling_size_MHz": 21.3, "highest_NQR_line_MHz": 10.7}, "Rb2": {"Vzz_1e21_V_per_m2": 6.13, "asymmetry": 0.62, "Vzz_axis": "at 64° to its shortest bond (to F)", "isotope": "87Rb", "quadrupole_coupling_size_MHz": 19.8, "highest_NQR_line_MHz": 10.5}, "Pu": {"Vzz_1e21_V_per_m2": null}, "F1": {"Vzz_1e21_V_per_m2": 3.05, "asymmetry": 0.24}, "F2": {"Vzz_1e21_V_per_m2": 4.95, "asymmetry": 0.26}, "F3": {"Vzz_1e21_V_per_m2": 2.91, "asymmetry": 0.79}, "F4": {"Vzz_1e21_V_per_m2": 2.99, "asymmetry": 0.7}, "F5": {"Vzz_1e21_V_per_m2": 4.9, "asymmetry": 0.4}}}, "ground_state": {"method": "r²SCAN+U", "program": "dft", "energy_above_hull_meV_per_atom": 3, "magnetic_order": "ferromagnetic", "kind_of_order_is_decided_in_this_method": false}, "notes_on_the_results": {"notes": ["In 10²¹ V/m², Vzz comes out as +20.0 (asymmetry 0.13) at Pu. That isn't given as a value, since the f shell may be partly filled, and this calculation can't be relied on for which of its orbitals are filled.", "The remaining notes are on the crystal's structure and ground state.", "The ground state's moments on plutonium are the spins alone, without the orbital moments that spin–orbit coupling brings. The real moments on plutonium, and their order, may be quite different, or they may vanish.", "The magnetic order is undecided, since the lowest states are too close to rank with confidence.", "The electrons with a U may settle in several states, and this is the lowest that a search found in this cell."]}, "run_times": {"this_property": ["r²SCAN+U single point with electric field gradients (11 atoms, 180 k-points, spin-polarised): 17 s on 16 vCPUs (AMD EPYC)."]}}